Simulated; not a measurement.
{"formula": "CsMn2SnBr8", "space_group": "P-3", "property": "magnetic ground state among collinear orders", "method": {"name": "r²SCAN+U+rVV10 (U = 1.7 eV on Mn)", "program": "dft", "known_error": "On oxides and halides with a U in our tests, it told rightly whether a magnet has a net moment or is an antiferromagnet in 158 of 184, missed measured ordered moments by 0.3 μB on average, and gave an order to 10 of 11 that really have none. Its competing phases and elements may have used any of our builds. Put on one zero, their energies agreed within 0.13 meV per atom in nine of ten, but about one magnetic run in fifty ended in another state."}, "notes": ["The moments are spins alone, and a site's is that within a sphere whose radius is about 0.4 of its atom's shortest bond.", "A label such as Br2 counts that element's sites, in the structure's order.", "The values with spin–orbit coupling rest on a further run, with no atom moved and the spins started along c. All the others leave it out.", "In our tests on five chlorides and bromides, the gap in r²SCAN with a U was up to 1.5 eV too narrow."], "caution": "Some of these results are doubtful; see the notes after them.", "structure": {"cell": {"a": 6.807, "c": 9.727}, "sites": [["Cs", "1a", 0, 0, 0], ["Mn", "2d", "1/3", "2/3", 0.2522], ["Sn", "1b", 0, 0, 0.5], ["Br", "2d", "1/3", "2/3", 0.0024], ["Br", "6g", 0.025, 0.3407, 0.6696]], "relaxed_in": "r²SCAN+U+rVV10 (U = 1.7 eV on Mn)", "starting_structure": "a calculated one from the Alexandria database"}, "values": {"magnetic_order": "ferromagnetic", "kind_of_order_is_decided_in_this_method": true, "net_moment_μB_per_formula_unit": 9.0, "magnetisation_T": 0.27, "site_moments_μB": {"Mn": 4.33, "Sn": -0.2, "Br2": -0.05}, "with_spin_orbit": {"sizes_of_spin_moments_μB": {"Mn": 4.33, "Sn": 0.2}, "net_spin_moment_μB_per_formula_unit": 9.01}, "without_it_on_the_same_k_points": {"sizes_of_spin_moments_μB": {"Mn": 4.33, "Sn": 0.2}, "net_spin_moment_μB_per_formula_unit": 9.0}, "list_of_orders": [{"order": "parallel spins", "energy_meV_per_magnetic_atom": 0}, {"order": "spins opposed in none of the Mn–Mn pairs at 6.22 Å and all at 6.29 Å", "energy_meV_per_magnetic_atom": 1.7}, {"order": "spins opposed in 2/3 of the Mn–Mn pairs at 6.22 Å and 2/3 at 6.29 Å", "energy_meV_per_magnetic_atom": 37}, {"order": "spins opposed in 2/3 of the Mn–Mn pairs at 6.22 Å and 1/3 at 6.29 Å", "energy_meV_per_magnetic_atom": 38}, {"order": "spins opposed in all of the Mn–Mn pairs at 6.22 Å and all at 6.29 Å", "energy_meV_per_magnetic_atom": 57}]}, "ground_state": {"method": "r²SCAN+U+rVV10", "program": "dft", "energy_above_hull_meV_per_atom": 111}, "notes_on_the_results": {"notes": ["By their coarse meshes of k-points, the list's energies can be several meV off.", "This is the lowest state found from eight collinear starts. The list's distances and energies, per Mn, are from rougher runs with fewer k-points, on the structure relaxed from parallel spins. With the full k-points, and relaxed only where that promised a gain, the best other state lies 1.7 meV per Mn higher. The list leaves out further states, from +77 up.", "The electrons with a U may settle in several states, and this is the lowest that a search found in this cell."]}}